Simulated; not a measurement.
{"formula": "Sr4Ti3O10", "space_group": "I4/mmm", "property": "elastic stiffness", "method": {"name": "r²SCAN, from the stresses under strains of about 1% with the atoms relaxed, at 0 K", "program": "dft", "known_error": "In our tests of r²SCAN on semiconductors and insulators without moments, the bulk modulus was typically 6% from the measured one (167 crystals), and the shear modulus 4%, mostly too high (57)."}, "notes": ["The constants are the independent ones, in Voigt's notation, with x along a and y in the plane of a and b.", "The first three moduli are a polycrystal's, as Hill's means of Reuss's and Voigt's bounds, and they give the sound speeds and the Debye temperature. The hydrostatic bulk modulus is a single crystal's, in the limit of zero pressure. The minimum conductivity is Cahill's estimate of what vibrations alone would carry in the same solid fully disordered, at high temperature, and isn't the crystal's.", "An elastically stable crystal can still have unstable vibrations.", "The remaining notes are on the crystal's structure and ground state.", "The gap in r²SCAN is typically 20 to 30% too narrow, by our tests."], "values": {"bulk_modulus_GPa": 162, "shear_modulus_GPa": 99.1, "young_modulus_GPa": 247, "poisson_ratio": 0.25, "elastically_stable": true, "elastic_constants_GPa": {"C11": 308, "C12": 87.6, "C13": 95.2, "C33": 290, "C44": 90.2, "C66": 107}, "density_g_per_cm3": 5.06, "hydrostatic_bulk_modulus_GPa": 162, "bulk_modulus_bounds_GPa": [162, 162], "shear_modulus_bounds_GPa": [98.7, 99.5], "universal_anisotropy_index": 0.04, "bulk_over_shear_modulus": 1.64, "young_moduli_along_x_y_z_GPa": [266, 266, 244], "linear_compressibilities_along_x_y_z_per_TPa": [2.01, 2.01, 2.13], "longitudinal_sound_speed_km_per_s": 7.63, "transverse_sound_speed_km_per_s": 4.42, "mean_sound_speed_km_per_s": 4.91, "debye_temperature_K": 628, "minimum_lattice_thermal_conductivity_W_per_m_K": 1.7}, "structure": {"cell": {"a": 3.905, "c": 28.146}, "sites": [["Sr", "4e", 0, 0, 0.2976], ["Sr", "4e", 0, 0, 0.4315], ["Ti", "2a", 0, 0, 0], ["Ti", "4e", 0, 0, 0.1401], ["O", "4c", 0, 0.5, 0], ["O", "4e", 0, 0, 0.0694], ["O", "4e", 0, 0, 0.2093], ["O", "8g", 0, 0.5, 0.1389]], "relaxed_in": "r²SCAN", "starting_structure": "a calculated one from the Materials Project"}, "ground_state": {"method": "r²SCAN", "program": "dft", "energy_above_hull_meV_per_atom": 0, "magnetic_order": "none"}, "run_times": {"this_property": ["r²SCAN relaxation in a fixed cell for the elastic constants, 4 runs (17 atoms, 81 k-points): from 19 s (6 steps) to 32 s (5 steps) on 16 vCPUs, summing to 1.7 min.", "r²SCAN relaxation in a fixed cell for the elastic constants (17 atoms, 81 k-points, 3 steps): 21 s on 4 vCPUs (AMD EPYC).", "Together these used 29 vCPU-minutes."]}}